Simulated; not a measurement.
{"formula": "SmPO4", "space_group": "P6_422", "property": "relaxed structure and formation energy", "method": {"name": "r²SCAN", "program": "our DFT code", "known_error": "On compounds of trivalent lanthanides with 4f in the core in our tests, it missed measured volumes by 1.5% and five formation enthalpies by 0.1 eV per atom on average. Its competing phases and elements may have used any of our builds. Put on one zero, their energies agreed within 0.13 meV per atom in nine of ten, but about one magnetic run in fifty ended in another state."}, "notes": ["A learned potential took the relaxation's first steps, and DFT finished it. No distortion of lower symmetry was looked for, except any that an order of spins or orbitals brings, so the crystal may be unstable against one.", "The hull is built from a list of measured and predicted phases of these elements, in the same method. Most of those were relaxed by a learned potential and then loosely by DFT, which in a few left the potential's cell as it was.", "The formation energy is relative to rhombohedral Sm, black P (measured enthalpies usually start from red P or else from white P, which lies higher) and O₂ molecules.", "A real form can lie above another if it is made at high pressure or temperature. DFT can also misrank two forms, as r²SCAN puts rutile above anatase, and hcp Co above bcc.", "Sm is calculated as trivalent, with its 4f electrons held in the core, so their moment and levels are left out. Its PAW file is pslibrary's, regenerated with an added f projector that was set by agreement with VASP.", "Holding 4f in the core leaves false steps in formation energy from one lanthanide to the next. In our tests against measurement, and relative to La₂O₃, the sesquioxides in plain r²SCAN are bound too weakly by 0.4 eV for each Pr, 0.25 for Nd and 0.1 for Sm, and too strongly by up to 0.1 for Tb to Er and 0.2 for Tm. Gd's and Lu's, with 4f in the valence, are 0.15 and 0.2 too weak on that scale. The steps are smaller in alloys. The energy above the hull mostly cancels these steps. A frozen 4f shell overstates the lanthanides' contraction. In our r²SCAN tests against measured cells, insulators' volumes were typically 2% too large with Pr or Nd and 1 to 2% too small with Dy to Tm, against 0.5% too large with Y, La or Lu. Sm's empty 4f level may really lie below the conduction band, and narrow the gap.", "The gap in r²SCAN is usually too narrow, unless a real 4f level lies inside it."], "caution": "Some of these results are doubtful; see the notes after them.", "structure": {"cell": {"a": 7.033, "c": 6.299}, "sites": [["Sm", "3c", 0.5, 0, 0], ["P", "3d", 0.5, 0, 0.5], ["O", "12k", 0.1382, 0.4454, 0.6832]], "relaxed_in": "r²SCAN", "before_relaxation": {"source": "a measured one from the Crystallography Open Database", "space_group": "P3_121", "cell": {"a": 7.039, "c": 6.37}, "sites": [["Sm", "3a", 0.4929, 0, "1/3"], ["P", "3b", 0.4974, 0, "5/6"], ["O", "6c", 0.1315, 0.4384, 0.019], ["O", "6c", 0.143, 0.6872, 0.317]]}}, "values": {"formation_energy_eV_per_atom": -3.244, "energy_above_hull_meV_per_atom": 28, "band_gap_eV": 6.05, "gap_is_direct": true, "least_direct_gap_eV": 6.05, "density_g_per_cm3": 4.53, "volume_Å3_per_atom": 14.99, "magnetic_order_without_4f_moments": "none", "dimensions_of_bonding": 3, "is_polar": false, "nearest_neighbours_Å": {"P–O": 1.54, "Sm–O": 2.38}, "neighbours": {"Sm": "8 O (4 at 2.38 and 4 at 2.51 Å)", "P": "4 O at 1.54 Å", "O": "1 P at 1.54 Å and 2 Sm at 2.38 and 2.51 Å"}, "lowest_mixture_of_other_formulas": [{"formula": "Sm2P4O13", "space_group": "C222_1", "share_of_atoms": 0.633, "formation_energy_eV_per_atom": -2.888, "structure_is_by_analogy": true}, {"formula": "Sm3O3(PO4)", "space_group": "C2/m", "share_of_atoms": 0.367, "formation_energy_eV_per_atom": -3.504, "structure_is_by_analogy": true}], "energy_above_that_mixture_meV_per_atom": -130}, "measured": ["Measured at 573 K, in space group P3_121: a = 7.039 Å and c = 6.370 Å (Mesbah et al., Journal of Solid State Chemistry, 2017; COD 1560571). That crystal was hot, and may have another form when cold. The relaxed one has no thermal expansion. The relaxed volume is 1.3% smaller. The relaxed crystal is more symmetric than the measured one: its cell's shape differs by strains of up to 0.7%, and its atoms are displaced by up to 0.06 Å.", "Measured on SmPO4 (monazite, P21/c): formation enthalpy -1966 kJ/mol (powder, 298.15 K, high temperature drop solution calorimetry).", "Measured on SmPO4 (P21/c): volume 11.85 Å³/atom (diffraction).", "Measured on SmPO4 (P21/c): volume 11.76 Å³/atom (diffraction)."], "notes_on_the_results": {"notes": ["The crystal's relaxation began in space group P3_121 with 18 atoms in the primitive cell, and ended within 0.03 Å of the higher symmetry of space group P6_422.", "Through its 8 O, Sm shares edges with 4 Sm and 2 P, and corners with 4 P. Through its 4 O, P shares edges with 2 Sm, and corners with 4 Sm.", "The crystal lies 28 meV per atom above another structure of this formula, a measured one (COD 9001651) in space group P2_1/c. That structure has a formation energy of −3.272 eV per atom and 11.9 Å³ per atom, and is listed with 24 atoms in its primitive cell. On its own mesh of k-points, that structure's gap is 6.4 eV in r²SCAN.", "No moments survive from a start with parallel spins.", "The band gap is direct, at Γ."]}, "run_times": {"relaxation_and_ground_state": ["The learned potential PET-OMat, first guess at the structure, which DFT may not use (18 atoms): 8 s on 4 vCPUs (Intel Xeon).", "Our DFT code, r²SCAN single point (18 atoms, 48 k-points, spin-polarised): 36 s on 4 vCPUs (Intel Xeon Platinum 8259CL).", "Our DFT code, r²SCAN relaxation, 2 runs (18 atoms): 13 s (162 k-points, 2 steps) and 59 s (48 k-points, 8 steps) on 4 vCPUs.", "Our DFT code, r²SCAN single point with band energies, 2 runs (18 atoms, 48 k-points): 10 s (bands at 3 k-points) and 25 s (bands at 54 k-points) on 4 vCPUs (AMD EPYC).", "Together these used 10 vCPU-minutes."]}}